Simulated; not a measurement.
{"material": "amorphous ErPrO₃ on AlGaAs₂", "family": "amorphous insulators on silicon, germanium and other cubic channels", "design": {"channel": "AlGaAs2", "host": "Pr", "guest": "Er", "share": 0.5, "nitrogen": 0}, "what": "one periodic stack of amorphous ErPrO₃ and AlGaAs₂(001), with two interfaces", "formula": "Al24Er24Ga24Pr24As40O84", "method": "A stack is periodic, with two abrupt interfaces on AlGaAs₂(001), and has no native oxide, interlayer, hydrogen or fixed charge. Both of the channel's faces end in Al and Ga. The insulator has just enough extra anions to take the electrons of the faces' cut bonds. The channel is an unstrained, ordered cell of eight atoms, and not a random alloy. The insulator was melted and quenched between the faces by the learned potential PET-MAD, with every mass set to 25 u, under restraints that keep the channel whole, its back bonds free of anions, the anions apart and the film unpolarised. Then r²SCAN relaxed it for up to about eight steps at one k-point, with the channel's inner planes held, and lined up the two sides by the potentials at their atoms. The insulator's edges are medians over 6 cells of the glass alone, which PET-MAD quenched and r²SCAN relaxed. They are from PBE0 with 1/ε∞ of exact exchange, in one snapshot of PET-MAD's zero-point and 300 K vibrations. The channel's edges are HSE06's at r²SCAN's lattice, with the valence edge raised as spin–orbit coupling raises r²SCAN's. The code is our DFT code, but for the channel's lattice and spin–orbit shift and the glass's ε∞, which are VASP's.", "check_against_measurements": {"summary": "This method failed its check, against internal photoemission from one group on 12 channels and photoemission from seven groups on silicon. Between channels, a change in the insulator's conduction edge over the channel's valence edge was 0.68 eV off (root mean square), where 0.5 was allowed and predicting no change gives 0.70. A change of insulator was 0.69 eV off for electrons, against 0.64, and 0.87 for holes, against 0.92. Without silica, both were about twice as far off as predicting no change. Against internal photoemission, the conduction edges of insulators other than silica lay 0.5 eV too low on silicon, on average, and 0.5 eV too high on germanium. Barriers for holes were 0.7 eV too high on average, and Al₂O₃'s and HfO₂'s on silicon 0.9 to 2.3 eV too high. Nine of the alloy channels weren't compared, SiGe among them. The channel's gap, which the barrier for electrons subtracts, is unchecked, as are the density, the permittivity and the bonds.", "properties": {}}, "known_limit": "Where our DFT code holds a lanthanide's 4f shell in the core, it uses pslibrary's PAW files with an added f projector. That projector was set by agreement with VASP, so a repeat in VASP isn't wholly independent.", "caveats": ["The potential feels no long-range field, and it sets where the ions near the interface end up, and so the interface's dipole. Melting eight pairs again in r²SCAN moved their mean barriers by up to 0.7 eV, and the standard errors leave that out.", "A stack has a gap if r²SCAN gives it over 0.3 eV at its one k-point. The others are averaged in, and the mean is unsound if they are the majority.", "The learned potential treated Er as Y. DFT has Er with its 4f shell in the core, so the edges leave out any 4f levels.", "The learned potential treated Pr as La. DFT has Pr with its 4f shell in the core, so the edges leave out any 4f levels.", "By our own rule, a cell is partly crystallised if its cations' strongest Bragg peak is over half a perfect crystal's. Glassy ones have 0.15 to 0.4 of it, and some lie between.", "The hybrid's gaps of these glasses can miss those of real films by about 2 eV either way. Silica's is 9.9 eV against a measured 8.9 (Afanas'ev and Stesmans, 2000)."], "this_stack": {"electron_barrier_ev": 1.063, "hole_barrier_ev": 2.393, "r2scan_gap_at_one_k_point_ev": 2.069}, "mean_of_all_stacks": {"electron_barrier_ev": 1.055, "hole_barrier_ev": 2.4, "percent_with_a_gap": 100.0}, "partly_crystallised": false, "strongest_bragg_peak_of_the_cations": 0.249, "mean_atom_of_the_channel_faces": {"bonds_to_insulator_anions": 2.0, "bonds_to_insulator_cations": 0.0, "bonds_along_the_face": 0.0, "share_with_under_four_bonds": 0.0}, "largest_force_left_ev_angstrom": 0.034, "quench_ps": 13.8, "structure_from_learned_potential": {"lattice_angstrom": [[11.347, 0.0, 0.0], [0.0, 11.347, 0.0], [0.0, 0.0, 33.082]], "sites_fractional": [["Al", 0.0315, 0.0362, 0.4335], ["Ga", 0.2441, 0.243, 0.4306], ["Al", 0.9897, 0.4698, 0.434], ["Ga", 0.2825, 0.7834, 0.4278], ["Al", 0.5031, 0.9766, 0.4254], ["Ga", 0.7864, 0.2586, 0.4338], ["Al", 0.5385, 0.5412, 0.4379], ["Ga", 0.7423, 0.7409, 0.4187], ["As", 0.1285, 0.3759, 0.3865], ["As", 0.3834, 0.1268, 0.3889], ["As", 0.1263, 0.883, 0.3891], ["As", 0.3832, 0.6245, 0.389], ["As", 0.6289, 0.3755, 0.3957], ["As", 0.8834, 0.1234, 0.3867], ["As", 0.627, 0.8721, 0.3786], ["As", 0.8903, 0.6177, 0.3872], ["Al", 0.0025, 0.2525, 0.343], ["Ga", 0.2559, 0.0069, 0.3442], ["Al", 0.0043, 0.7523, 0.3438], ["Ga", 0.252, 0.5019, 0.3438], ["Al", 0.5047, 0.2549, 0.3465], ["Ga", 0.7551, 0.0049, 0.3419], ["Al", 0.4969, 0.7461, 0.341], ["Ga", 0.75, 0.4959, 0.3458], ["As", 0.1246, 0.125, 0.3001], ["As", 0.3754, 0.375, 0.3001], ["As", 0.1246, 0.625, 0.3001], ["As", 0.3754, 0.875, 0.3001], ["As", 0.6246, 0.125, 0.3001], ["As", 0.8754, 0.375, 0.3001], ["As", 0.6246, 0.625, 0.3001], ["As", 0.8754, 0.875, 0.3001], ["Al", 0.0, 0.0, 0.2573], ["Ga", 0.25, 0.25, 0.2573], ["Al", 0.0, 0.5, 0.2573], ["Ga", 0.25, 0.75, 0.2573], ["Al", 0.5, 0.0, 0.2573], ["Ga", 0.75, 0.25, 0.2573], ["Al", 0.5, 0.5, 0.2573], ["Ga", 0.75, 0.75, 0.2573], ["As", 0.1246, 0.375, 0.2144], ["As", 0.3754, 0.125, 0.2144], ["As", 0.1246, 0.875, 0.2144], ["As", 0.3754, 0.625, 0.2144], ["As", 0.6246, 0.375, 0.2144], ["As", 0.8754, 0.125, 0.2144], ["As", 0.6246, 0.875, 0.2144], ["As", 0.8754, 0.625, 0.2144], ["Al", 0.0, 0.25, 0.1715], ["Ga", 0.25, 0.0, 0.1715], ["Al", 0.0, 0.75, 0.1715], ["Ga", 0.25, 0.5, 0.1715], ["Al", 0.5, 0.25, 0.1715], ["Ga", 0.75, 0.0, 0.1715], ["Al", 0.5, 0.75, 0.1715], ["Ga", 0.75, 0.5, 0.1715], ["As", 0.1246, 0.125, 0.1286], ["As", 0.3754, 0.375, 0.1286], ["As", 0.1246, 0.625, 0.1286], ["As", 0.3754, 0.875, 0.1286], ["As", 0.6246, 0.125, 0.1286], ["As", 0.8754, 0.375, 0.1286], ["As", 0.6246, 0.625, 0.1286], ["As", 0.8754, 0.875, 0.1286], ["Al", 0.0, 0.9986, 0.0849], ["Ga", 0.2486, 0.2517, 0.0852], ["Al", 0.0009, 0.4986, 0.0848], ["Ga", 0.2478, 0.7534, 0.0863], ["Al", 0.4985, 0.0012, 0.0847], ["Ga", 0.7549, 0.2461, 0.084], ["Al", 0.5087, 0.4956, 0.0871], ["Ga", 0.7502, 0.749, 0.0863], ["As", 0.1258, 0.3774, 0.0396], ["As", 0.3737, 0.1283, 0.0406], ["As", 0.1212, 0.8734, 0.0404], ["As", 0.3836, 0.6278, 0.0498], ["As", 0.639, 0.3801, 0.0413], ["As", 0.8818, 0.1216, 0.0381], ["As", 0.6276, 0.8748, 0.0418], ["As", 0.8764, 0.6264, 0.0432], ["Al", 0.0186, 0.2385, 0.9936], ["Ga", 0.2177, 0.0253, 0.9996], ["Al", 0.9862, 0.7538, 0.9967], ["Ga", 0.2847, 0.4883, 0.0065], ["Al", 0.4921, 0.2781, 0.0021], ["Ga", 0.78, 0.9661, 0.9983], ["Al", 0.5135, 0.7284, 0.0026], ["Ga", 0.7397, 0.5287, 0.9966], ["O", 0.1542, 0.3775, 0.918], ["O", 0.5415, 0.7967, 0.6858], ["O", 0.9199, 0.1544, 0.7643], ["O", 0.5893, 0.9963, 0.4676], ["Pr", 0.2461, 0.7014, 0.5962], ["O", 0.7699, 0.8055, 0.6319], ["Er", 0.5232, 0.145, 0.5874], ["O", 0.0612, 0.5884, 0.5983], ["O", 0.4612, 0.5315, 0.4825], ["O", 0.6064, 0.6188, 0.9818], ["Er", 0.3577, 0.0227, 0.8418], ["O", 0.4496, 0.2153, 0.6479], ["Pr", 0.0134, 0.7638, 0.4773], ["O", 0.4967, 0.3412, 0.5603], ["Pr", 0.2191, 0.4914, 0.8624], ["O", 0.0612, 0.6693, 0.9618], ["O", 0.0624, 0.549, 0.4717], ["O", 0.9772, 0.7097, 0.6666], ["Pr", 0.7531, 0.2197, 0.9323], ["Er", 0.032, 0.4898, 0.5416], ["O", 0.207, 0.051, 0.6645], ["O", 0.2865, 0.5811, 0.9618], ["O", 0.9681, 0.9854, 0.4784], ["O", 0.9953, 0.934, 0.8352], ["O", 0.3896, 0.6482, 0.7515], ["O", 0.4616, 0.0987, 0.8881], ["Pr", 0.914, 0.9341, 0.7736], ["O", 0.3677, 0.134, 0.7907], ["Er", 0.0333, 0.9139, 0.6728], ["O", 0.8909, 0.4676, 0.7211], ["Er", 0.9174, 0.2233, 0.6068], ["O", 0.46, 0.7888, 0.9577], ["Er", 0.7592, 0.9851, 0.4991], ["O", 0.7054, 0.9917, 0.9483], ["O", 0.2323, 0.2566, 0.7239], ["Pr", 0.4483, 0.6602, 0.8301], ["O", 0.2787, 0.5226, 0.5408], ["O", 0.9982, 0.1151, 0.5609], ["O", 0.975, 0.7179, 0.783], ["O", 0.2861, 0.9653, 0.9535], ["O", 0.2773, 0.4588, 0.6732], ["Er", 0.9723, 0.5309, 0.7758], ["O", 0.8779, 0.8476, 0.9772], ["O", 0.7112, 0.2387, 0.6009], ["O", 0.5543, 0.7478, 0.5378], ["O", 0.4021, 0.3934, 0.8939], ["O", 0.6508, 0.9956, 0.7439], ["Pr", 0.4371, 0.9245, 0.5166], ["O", 0.5873, 0.502, 0.8208], ["Er", 0.9898, 0.2117, 0.5038], ["Er", 0.7284, 0.6843, 0.5123], ["Er", 0.4842, 0.5499, 0.5502], ["O", 0.389, 0.8923, 0.4463], ["O", 0.0062, 0.5421, 0.8727], ["Er", 0.2487, 0.7602, 0.9391], ["O", 0.8719, 0.149, 0.883], ["O", 0.2138, 0.242, 0.5947], ["Pr", 0.5256, 0.1628, 0.7446], ["O", 0.6706, 0.6882, 0.7564], ["Er", 0.9278, 0.7489, 0.5952], ["O", 0.3924, 0.3806, 0.9826], ["Er", 0.2625, 0.2659, 0.6567], ["Er", 0.5375, 0.8385, 0.7511], ["Pr", 0.2906, 0.238, 0.925], ["Er", 0.0053, 0.4927, 0.9378], ["Pr", 0.0454, 0.0245, 0.8945], ["O", 0.4961, 0.3775, 0.725], ["O", 0.4411, 0.8573, 0.8128], ["Er", 0.3047, 0.2997, 0.5378], ["O", 0.2232, 0.7306, 0.477], ["Pr", 0.1998, 0.7311, 0.7577], ["O", 0.34, 0.6475, 0.8897], ["Er", 0.5068, 0.3355, 0.8412], ["Pr", 0.6608, 0.4766, 0.7562], ["Pr", 0.8133, 0.2295, 0.8221], ["Pr", 0.6061, 0.35, 0.6559], ["Er", 0.6349, 0.8542, 0.5885], ["O", 0.5534, 0.2001, 0.9627], ["O", 0.365, 0.1088, 0.5452], ["O", 0.0067, 0.3294, 0.6548], ["O", 0.4347, 0.6247, 0.6085], ["Pr", 0.7037, 0.3327, 0.5349], ["O", 0.6871, 0.3292, 0.878], ["O", 0.3952, 0.9797, 0.7258], ["O", 0.5689, 0.9961, 0.6297], ["O", 0.6104, 0.0119, 0.5481], ["Pr", 0.7579, 0.5293, 0.866], ["O", 0.8338, 0.4299, 0.8066], ["Er", 0.4582, 0.5462, 0.9316], ["O", 0.8328, 0.7297, 0.8769], ["O", 0.5927, 0.6371, 0.8917], ["Pr", 0.7781, 0.6978, 0.6927], ["O", 0.8064, 0.8097, 0.4648], ["O", 0.626, 0.2551, 0.7945], ["O", 0.3475, 0.4267, 0.8109], ["O", 0.1227, 0.3374, 0.5172], ["O", 0.9275, 0.3149, 0.9608], ["O", 0.7899, 0.843, 0.5489], ["O", 0.6792, 0.5246, 0.5443], ["O", 0.3158, 0.3319, 0.4692], ["Pr", 0.7242, 0.7602, 0.9293], ["Pr", 0.3877, 0.9241, 0.6586], ["Er", 0.266, 0.5246, 0.4757], ["O", 0.6453, 0.5345, 0.6802], ["Pr", 0.7291, 0.0127, 0.6769], ["O", 0.2724, 0.7472, 0.6653], ["O", 0.7176, 0.2324, 0.6977], ["O", 0.8642, 0.8899, 0.7074], ["O", 0.1403, 0.5344, 0.7433], ["O", 0.3323, 0.885, 0.583], ["Er", 0.9071, 0.2573, 0.7084], ["Er", 0.0211, 0.7407, 0.8526], ["Er", 0.31, 0.4247, 0.7454], ["O", 0.8049, 0.5348, 0.9443], ["O", 0.1952, 0.6694, 0.8217], ["O", 0.7833, 0.1838, 0.4861], ["O", 0.6557, 0.6335, 0.4494], ["O", 0.0703, 0.8685, 0.6058], ["O", 0.9296, 0.6608, 0.5301], ["O", 0.2098, 0.1155, 0.8736], ["Er", 0.2334, 0.0737, 0.7385], ["O", 0.1232, 0.1406, 0.9732], ["O", 0.1028, 0.927, 0.7379], ["Pr", 0.0712, 0.5235, 0.6699], ["O", 0.8988, 0.3639, 0.4556], ["Pr", 0.4941, 0.0048, 0.9492], ["O", 0.1273, 0.8356, 0.8969], ["Pr", 0.1805, 0.0426, 0.5841], ["Pr", 0.4407, 0.6142, 0.6786], ["O", 0.1205, 0.1506, 0.4519], ["O", 0.9013, 0.3484, 0.5529], ["O", 0.9174, 0.0918, 0.6606]]}, "structure_after_r2scan": {"lattice_angstrom": [[11.347, 0.0, 0.0], [0.0, 11.347, 0.0], [0.0, 0.0, 33.082]], "sites_fractional": [["Al", 0.0249, 0.0343, 0.4341], ["Ga", 0.2355, 0.2426, 0.4329], ["Al", 0.9826, 0.4693, 0.4339], ["Ga", 0.274, 0.7807, 0.4293], ["Al", 0.4945, 0.9732, 0.4265], ["Ga", 0.7814, 0.2573, 0.4336], ["Al", 0.526, 0.544, 0.4382], ["Ga", 0.7328, 0.7401, 0.4192], ["As", 0.1254, 0.3763, 0.3871], ["As", 0.3778, 0.1275, 0.3904], ["As", 0.123, 0.8833, 0.3892], ["As", 0.3779, 0.6269, 0.3888], ["As", 0.6242, 0.3763, 0.3963], ["As", 0.8796, 0.1231, 0.3866], ["As", 0.6214, 0.8733, 0.3788], ["As", 0.8846, 0.6194, 0.3878], ["Al", 0.0012, 0.2515, 0.3434], ["Ga", 0.2546, 0.0059, 0.3446], ["Al", 0.0028, 0.7516, 0.3444], ["Ga", 0.2506, 0.5011, 0.3442], ["Al", 0.5021, 0.2533, 0.347], ["Ga", 0.7533, 0.0032, 0.342], ["Al", 0.4947, 0.745, 0.341], ["Ga", 0.7474, 0.4948, 0.3461], ["As", 0.1246, 0.125, 0.3001], ["As", 0.3754, 0.375, 0.3001], ["As", 0.1246, 0.625, 0.3001], ["As", 0.3754, 0.875, 0.3001], ["As", 0.6246, 0.125, 0.3001], ["As", 0.8754, 0.375, 0.3001], ["As", 0.6246, 0.625, 0.3001], ["As", 0.8754, 0.875, 0.3001], ["Al", 0.0, 0.0, 0.2573], ["Ga", 0.25, 0.25, 0.2573], ["Al", 0.0, 0.5, 0.2573], ["Ga", 0.25, 0.75, 0.2573], ["Al", 0.5, 0.0, 0.2573], ["Ga", 0.75, 0.25, 0.2573], ["Al", 0.5, 0.5, 0.2573], ["Ga", 0.75, 0.75, 0.2573], ["As", 0.1246, 0.375, 0.2144], ["As", 0.3754, 0.125, 0.2144], ["As", 0.1246, 0.875, 0.2144], ["As", 0.3754, 0.625, 0.2144], ["As", 0.6246, 0.375, 0.2144], ["As", 0.8754, 0.125, 0.2144], ["As", 0.6246, 0.875, 0.2144], ["As", 0.8754, 0.625, 0.2144], ["Al", 0.0, 0.25, 0.1715], ["Ga", 0.25, 0.0, 0.1715], ["Al", 0.0, 0.75, 0.1715], ["Ga", 0.25, 0.5, 0.1715], ["Al", 0.5, 0.25, 0.1715], ["Ga", 0.75, 0.0, 0.1715], ["Al", 0.5, 0.75, 0.1715], ["Ga", 0.75, 0.5, 0.1715], ["As", 0.1246, 0.125, 0.1286], ["As", 0.3754, 0.375, 0.1286], ["As", 0.1246, 0.625, 0.1286], ["As", 0.3754, 0.875, 0.1286], ["As", 0.6246, 0.125, 0.1286], ["As", 0.8754, 0.375, 0.1286], ["As", 0.6246, 0.625, 0.1286], ["As", 0.8754, 0.875, 0.1286], ["Al", 0.9988, 0.998, 0.0837], ["Ga", 0.2468, 0.252, 0.0843], ["Al", 0.9998, 0.4981, 0.0839], ["Ga", 0.2467, 0.7537, 0.0859], ["Al", 0.498, 0.0008, 0.0838], ["Ga", 0.7541, 0.2453, 0.083], ["Al", 0.508, 0.4963, 0.0867], ["Ga", 0.7499, 0.7485, 0.0858], ["As", 0.1221, 0.3751, 0.0382], ["As", 0.3694, 0.1257, 0.0397], ["As", 0.1161, 0.8688, 0.039], ["As", 0.3824, 0.6279, 0.0496], ["As", 0.6333, 0.3768, 0.04], ["As", 0.8781, 0.1181, 0.0365], ["As", 0.6237, 0.8702, 0.0414], ["As", 0.8714, 0.6224, 0.042], ["Al", 0.0128, 0.2362, 0.9913], ["Ga", 0.2131, 0.0214, 0.9978], ["Al", 0.9803, 0.747, 0.9943], ["Ga", 0.2829, 0.488, 0.0057], ["Al", 0.485, 0.2747, 0.0], ["Ga", 0.7735, 0.9598, 0.9966], ["Al", 0.5086, 0.7265, 0.0002], ["Ga", 0.732, 0.5257, 0.9945], ["O", 0.1433, 0.381, 0.9185], ["O", 0.5258, 0.7948, 0.6847], ["O", 0.9018, 0.1442, 0.7635], ["O", 0.5821, 0.9925, 0.4682], ["Pr", 0.2325, 0.6928, 0.5952], ["O", 0.7574, 0.8105, 0.6301], ["Er", 0.5114, 0.1459, 0.5865], ["O", 0.046, 0.5847, 0.5971], ["O", 0.4445, 0.5365, 0.482], ["O", 0.5989, 0.6147, 0.9792], ["Er", 0.3382, 0.0184, 0.8391], ["O", 0.4442, 0.2205, 0.6457], ["Pr", 0.9989, 0.7616, 0.4773], ["O", 0.4847, 0.3412, 0.5592], ["Pr", 0.2068, 0.4887, 0.8613], ["O", 0.0575, 0.659, 0.9606], ["O", 0.0501, 0.5462, 0.4732], ["O", 0.9604, 0.7098, 0.6634], ["Pr", 0.7454, 0.2141, 0.9294], ["Er", 0.0121, 0.489, 0.541], ["O", 0.1994, 0.0492, 0.6612], ["O", 0.2952, 0.5922, 0.964], ["O", 0.9578, 0.98, 0.4777], ["O", 0.9975, 0.926, 0.8333], ["O", 0.3624, 0.6248, 0.7492], ["O", 0.4497, 0.0884, 0.8834], ["Pr", 0.9102, 0.9317, 0.7718], ["O", 0.3428, 0.1186, 0.7868], ["Er", 0.0115, 0.9009, 0.6713], ["O", 0.8555, 0.5192, 0.7197], ["Er", 0.8975, 0.2243, 0.6047], ["O", 0.4692, 0.7923, 0.9543], ["Er", 0.7496, 0.9841, 0.4984], ["O", 0.6992, 0.9882, 0.9465], ["O", 0.2343, 0.2494, 0.7214], ["Pr", 0.4258, 0.6559, 0.8255], ["O", 0.2704, 0.5199, 0.5418], ["O", 0.9868, 0.1193, 0.5607], ["O", 0.9665, 0.7197, 0.7826], ["O", 0.2808, 0.9541, 0.953], ["O", 0.2566, 0.4578, 0.6726], ["Er", 0.9498, 0.5376, 0.7731], ["O", 0.8693, 0.8391, 0.9753], ["O", 0.6984, 0.2367, 0.5987], ["O", 0.5438, 0.7502, 0.5387], ["O", 0.3907, 0.394, 0.8924], ["O", 0.6296, 0.9955, 0.741], ["Pr", 0.4258, 0.9267, 0.5181], ["O", 0.5704, 0.5015, 0.8192], ["Er", 0.9802, 0.2138, 0.5041], ["Er", 0.7144, 0.6869, 0.5121], ["Er", 0.4735, 0.5475, 0.5491], ["O", 0.3797, 0.8906, 0.4483], ["O", 0.9948, 0.538, 0.8709], ["Er", 0.2391, 0.7575, 0.9372], ["O", 0.8582, 0.1387, 0.8786], ["O", 0.1997, 0.248, 0.5969], ["Pr", 0.5027, 0.1649, 0.7427], ["O", 0.6413, 0.6903, 0.755], ["Er", 0.9138, 0.7477, 0.5944], ["O", 0.3831, 0.3756, 0.9805], ["Er", 0.2648, 0.27, 0.6564], ["Er", 0.5193, 0.8448, 0.7484], ["Pr", 0.28, 0.2394, 0.9238], ["Er", 0.9916, 0.4902, 0.935], ["Pr", 0.0344, 0.0211, 0.8918], ["O", 0.4796, 0.3769, 0.7226], ["O", 0.4134, 0.8524, 0.807], ["Er", 0.2895, 0.3012, 0.5406], ["O", 0.2097, 0.7247, 0.477], ["Pr", 0.1797, 0.7234, 0.7561], ["O", 0.3265, 0.6447, 0.8885], ["Er", 0.496, 0.3398, 0.84], ["Pr", 0.6447, 0.4821, 0.7541], ["Pr", 0.793, 0.2303, 0.8194], ["Pr", 0.6021, 0.346, 0.6552], ["Er", 0.6274, 0.8587, 0.5862], ["O", 0.5458, 0.198, 0.9601], ["O", 0.352, 0.1107, 0.5479], ["O", 0.9568, 0.3356, 0.6555], ["O", 0.4194, 0.6173, 0.6069], ["Pr", 0.6892, 0.3294, 0.5335], ["O", 0.6763, 0.3292, 0.8762], ["O", 0.3839, 0.9796, 0.721], ["O", 0.5503, 0.9938, 0.6271], ["O", 0.6005, 0.0154, 0.5474], ["Pr", 0.7439, 0.5295, 0.8639], ["O", 0.8163, 0.4294, 0.8024], ["Er", 0.4489, 0.5469, 0.9284], ["O", 0.8242, 0.7259, 0.8743], ["O", 0.5808, 0.6342, 0.8894], ["Pr", 0.7584, 0.6947, 0.6915], ["O", 0.7924, 0.8102, 0.4655], ["O", 0.6033, 0.2471, 0.7947], ["O", 0.3317, 0.4203, 0.8093], ["O", 0.1096, 0.3396, 0.5187], ["O", 0.918, 0.3092, 0.9583], ["O", 0.7788, 0.8453, 0.5478], ["O", 0.6643, 0.5236, 0.54], ["O", 0.3038, 0.3303, 0.4725], ["Pr", 0.7112, 0.7563, 0.928], ["Pr", 0.3731, 0.9138, 0.6551], ["Er", 0.2517, 0.5212, 0.4784], ["O", 0.6242, 0.535, 0.6775], ["Pr", 0.7069, 0.0014, 0.6757], ["O", 0.256, 0.7416, 0.6638], ["O", 0.7028, 0.2207, 0.697], ["O", 0.8477, 0.8845, 0.7066], ["O", 0.1149, 0.5253, 0.7415], ["O", 0.3105, 0.8803, 0.5804], ["Er", 0.8888, 0.2244, 0.7042], ["Er", 0.0101, 0.7378, 0.8521], ["Er", 0.2931, 0.4258, 0.7443], ["O", 0.7961, 0.5355, 0.9418], ["O", 0.1855, 0.6655, 0.821], ["O", 0.775, 0.1828, 0.486], ["O", 0.6458, 0.6329, 0.4498], ["O", 0.0492, 0.8696, 0.6051], ["O", 0.912, 0.6595, 0.5301], ["O", 0.2006, 0.1136, 0.873], ["Er", 0.2237, 0.0662, 0.7336], ["O", 0.1203, 0.1394, 0.9708], ["O", 0.0911, 0.9208, 0.7342], ["Pr", 0.0457, 0.5199, 0.6689], ["O", 0.8952, 0.3597, 0.4551], ["Pr", 0.4865, 0.0036, 0.9445], ["O", 0.1082, 0.8285, 0.8986], ["Pr", 0.1661, 0.0441, 0.5871], ["Pr", 0.4242, 0.6083, 0.6773], ["O", 0.1111, 0.1494, 0.4536], ["O", 0.8868, 0.3473, 0.5522], ["O", 0.9013, 0.0862, 0.6597]]}, "definitions": "The barrier for holes is the channel's valence edge less the insulator's, and that for electrons is the insulator's conduction edge less the channel's. By our own rule, the glass's valence edge passes over one filled level for every 20 anions, which in oxides usually puts it 0.2 to 0.7 eV under the highest, and with nitrogen can put it further. Its conduction edge passes over up to as many empty levels that are spread over fewer than ten atoms.", "run_times": ["r²SCAN and HSE06 on the channel's crystal in our DFT code (8 atoms): 41 s on 16 vCPUs (AMD EPYC).", "melt, quench and vibrations of the glass with PET-MAD, 6 runs (95 atoms): 761 to 2,011 s each on 4 vCPUs (AMD EPYC, Intel Xeon).", "r²SCAN relaxation of the glass in our DFT code, 6 runs (95 atoms): 134 to 705 s each on 16 vCPUs (AMD EPYC, Intel Xeon).", "levels of the glass in our DFT code, once with HSE06 and twice with dielectric-dependent PBE0, 6 runs (95 atoms): 256 to 646 s each on 16 vCPUs (AMD EPYC, Intel Xeon).", "melt and quench of the insulator on the channel with PET-MAD, 10 runs (220 atoms): 600 to 1,286 s each on 16 vCPUs (AMD EPYC, Intel Xeon).", "r²SCAN relaxation of the stack in our DFT code, 10 runs (220 atoms): 329 to 765 s each on 16 vCPUs (AMD EPYC, Intel Xeon)."]}